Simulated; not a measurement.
{"formula": "Sc5IrPt4", "space_group": "P4/mmm", "property": "Bader charges", "method": {"name": "r²SCAN, with Bader's analysis of the density", "program": "our DFT code", "known_error": "In our tests on over 100 crystals, our DFT code's and VASP's mean charges of an element differed by 0.01 e in the median, and by about 0.3 e at most, in perchlorates, where our DFT code's match a calculation with all the electrons."}, "notes": ["A Bader charge is not an oxidation state: in a salt it's usually smaller, and in an alloy it also counts how the atoms share the space.", "Our own script averages the atoms' charges, and gives any maximum of the density on a bond between two like atoms of a non-metal or metalloid to those atoms.", "Electrons between the atoms, as in an electride, count as an atom's unless the density has a maximum there.", "The values leave out spin–orbit coupling."], "caution": "The crystal's structure or ground state is in some doubt; see the notes after the results.", "values": {"mean_charges_e": {"Sc": 1.68, "Ir": -1.73, "Pt": -1.66}, "mean_basin_volumes_Å3": {"Sc": 9.9, "Ir": 24.8, "Pt": 25.1}}, "structure": {"cell": {"a": 3.26, "c": 16.455}, "sites": [["Sc", "1a", 0, 0, 0], ["Sc", "2g", 0, 0, 0.2022], ["Sc", "2g", 0, 0, 0.4028], ["Ir", "1d", 0.5, 0.5, 0.5], ["Pt", "2h", 0.5, 0.5, 0.1015], ["Pt", "2h", 0.5, 0.5, 0.3024]], "relaxed_in": "r²SCAN", "starting_structure": "a calculated one from the Alexandria database"}, "ground_state": {"method": "r²SCAN", "program": "our DFT code", "energy_above_hull_meV_per_atom": 17, "magnetic_order": "ferromagnetic", "kind_of_order_is_decided_in_this_method": false}, "notes_on_the_results": {"notes": ["The remaining notes are on the crystal's structure and ground state.", "The magnetic order is undecided, since the lowest states are too close to rank with confidence. DFT often gives a metal weak moments that the real one lacks, so this one's may not be real."]}, "run_times": {"this_property": ["Our DFT code, r²SCAN single point with Bader charges (10 atoms, 484 k-points, spin-polarised): 61 s on 4 vCPUs (AMD EPYC)."]}}